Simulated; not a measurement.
{"material": "TaN on diamond(110)", "family": "contacts to diamond", "design": {"semiconductor": "diamond", "face": "(110)", "contact": "TaN", "termination": null}, "name": "TaN on diamond(110)", "semiconductor": "diamond", "semiconductor_face": "(110)", "contact": "TaN", "contact_structure": "rock salt", "contact_space_group": "Fm-3m", "spin": "none, so any magnetic order is left out", "terminating_element": null, "segregated_element": null, "method": "Periodic cells of alternating semiconductor and contact, each with two interfaces and its own orientation of the contact, which takes the strain. The learned potential PET-MAD chose each cell's endings and arrangement. Our DFT code then relaxed all but the semiconductor's middle in r²SCAN (PAW, 480 eV). A barrier joins r²SCAN's Fermi level to the bulk's HSE06 band edges through the electrostatic potential in that middle, with spin–orbit coupling in the valence edge. It and the interface energy are means of the cell's two interfaces. The interface energy is against the bulk semiconductor and a bulk supercell of the strained contact that is free to distort, at the chemical potentials given, which are in the middle of any range that is left free, and against the pure element for any added atoms. That supercell has the area in which the cell was searched, and is at least 8 Å thick. The interface energy with no reservoir has each cell at the potentials that favour it least, of those that the two crystals allow. A relaxation has settled once its forces are under 0.12 eV/Å and the next step promises under 0.03 eV, or once they are under 0.35 eV/Å and two steps have gained under 0.03 eV.", "check_against_measurements": {"summary": "This method failed its comparison with measurements on such contacts. Against published hole barriers of 38 contacts on bare or terminated diamond, it was 0.62 eV off (root mean square), and 0.31 eV too high on average. The difference between two contacts or terminations was 0.66 eV off, which ties with the 0.67 eV of predicting none. Compounds and interface energies are unchecked. That comparison came before terminated faces were made to keep their order, and a rerun of most of those cases was no better. The calculated gap is 5.30 eV, against a measured 5.47 (as quoted by Baumann and Nemanich, Journal of Applied Physics 83, 2072, 1998). So these values are this method's, and aren't known to be a real contact's.", "properties": {}}, "notes": ["with one cell, the barrier is that of the arrangement found, and another search could give a different one", "every interface is clean and at 0 K; the search lets the outer 3 to 4 Å of each crystal mix, which for a reactive metal can take up most or all of the contact, as that may be only 11 Å thick", "the search is short and can miss the lowest arrangement, and the barriers have no image lowering or band bending", "the k-mesh is shifted to leave out the zone's centre, so states at a band's very edge aren't sampled; a negative barrier means that the Fermi level lies in the band, and its size is rough", "VASP supplied the band edges' small steps from the k-mesh to the true extrema, and the spin–orbit shift"], "electron_barrier_eV": 4.03, "hole_barrier_eV": 1.27, "hse06_band_gap_eV": 5.3, "interface_energy_J_per_m2": 4.32, "interface_energy_with_no_reservoir_J_per_m2": 4.32, "values_are": "means over the cells", "cells_without_a_result": 0, "barrier_standard_error_eV": 0.14, "barrier_standard_error_is": "from the 0.14 eV by which such a contact's cells usually scatter", "chemical_potentials_against_the_elements_eV": {"C": 0.0, "Ta": -0.96, "N": -0.96}, "cells": [{"contact_face": "(110)", "contact_strains_percent": [-0.8, -0.8], "area_angstrom2": 26.9, "formula": "C72N16Ta16", "electron_barrier_eV": 4.03, "hole_barrier_eV": 1.27, "interface_energy_J_per_m2": 4.32, "k_mesh": [6, 4, 1], "largest_force_eV_per_angstrom": 0.227, "relaxation_settled": true, "thickest_mixed_layer_angstrom": 0.0, "contact_atoms": 32, "contact_atoms_over_3.6_angstrom_from_the_semiconductors": 23, "structure_from_the_learned_potential": {"lattice_angstrom": [[2.518, 3.561, 0.0], [-5.035, 3.561, 0.0], [-1.017, -1.777, 29.098]], "species": ["Ta", "N", "Ta", "N", "Ta", "Ta", "N", "N", "N", "N", "Ta", "Ta", "C", "C", "C", "C", "C", "C", "C", "C", "C", "C", "C", "C", "C", "C", "C", "C", "C", "C", "C", "C", "C", "C", "C", "C", "C", "C", "C", "C", "C", "C", "C", "C", "C", "C", "C", "C", "C", "C", "C", "C", "C", "C", "C", "C", "C", "C", "C", "C", "C", "C", "C", "C", "C", "C", "C", "C", "C", "C", "C", "C", "C", "C", "C", "C", "C", "C", "C", "C", "C", "C", "C", "C", "Ta", "Ta", "N", "N", "N", "N", "Ta", "Ta", "Ta", "N", "N", "Ta", "Ta", "N", "Ta", "N", "Ta", "N", "Ta", "N"], "cartesian_positions_angstrom": [[-0.912, 5.521, -12.091], [-2.014, 3.64, -12.327], [1.812, 3.567, -12.154], [0.319, 1.962, -12.186], [-3.39, 4.541, -10.679], [-0.901, 2.761, -10.55], [0.408, 4.518, -10.591], [-2.123, 6.311, -10.36], [0.341, 1.772, -9.339], [-2.089, 3.77, -9.308], [-0.695, 5.545, -8.792], [1.404, 3.473, -8.642], [-1.273, 1.768, -6.988], [0.028, 2.654, -6.926], [-2.496, 6.206, -6.91], [-2.54, 2.587, -6.845], [-1.259, 5.335, -6.82], [1.274, 1.922, -6.786], [-3.76, 4.44, -5.712], [-2.519, 3.555, -5.684], [1.258, 4.449, -5.683], [0.012, 0.035, -5.666], [-0.006, 3.563, -5.672], [-1.269, 4.412, -5.655], [-2.513, 6.236, -4.41], [-1.259, 1.78, -4.418], [1.259, 1.789, -4.4], [-0.003, 2.673, -4.408], [-2.52, 2.664, -4.411], [-1.261, 5.332, -4.406], [-2.518, 3.561, -3.147], [-1.259, 4.451, -3.147], [-2.518, 7.121, -3.147], [-3.777, 4.451, -3.147], [0.0, 3.561, -3.147], [-1.259, 0.89, -3.147], [-1.259, 5.341, -1.888], [-2.518, 2.67, -1.888], [-3.777, 5.341, -1.888], [-2.518, 6.231, -1.888], [-1.259, 1.78, -1.888], [0.0, 2.67, -1.888], [-2.518, 3.561, -0.629], [-1.259, 4.451, -0.629], [-2.518, 7.121, -0.629], [-3.777, 4.451, -0.629], [0.0, 3.561, -0.629], [1.259, 4.451, -0.629], [-1.259, 5.341, 0.629], [-2.518, 2.67, 0.629], [-3.777, 5.341, 0.629], [-2.518, 6.231, 0.629], [-1.259, 1.78, 0.629], [0.0, 2.67, 0.629], [-2.518, 3.561, 1.888], [-1.259, 4.451, 1.888], [-2.518, 7.121, 1.888], [-3.777, 4.451, 1.888], [0.0, 3.561, 1.888], [1.259, 4.451, 1.888], [-1.259, 5.341, 3.147], [-2.518, 2.67, 3.147], [-3.777, 5.341, 3.147], [-2.518, 6.231, 3.147], [-1.259, 1.78, 3.147], [0.0, 2.67, 3.147], [1.263, 4.456, 4.391], [2.519, 3.558, 4.405], [-3.776, 4.448, 4.41], [-2.522, 3.564, 4.413], [0.009, 3.566, 4.403], [-1.258, 4.451, 4.418], [-1.242, 1.811, 5.643], [-2.521, 6.204, 5.666], [-2.507, 2.653, 5.666], [-1.26, 5.342, 5.688], [-0.0, 2.676, 5.686], [1.249, 1.804, 5.705], [-3.787, 4.319, 6.785], [-1.254, 0.892, 6.816], [0.02, 3.646, 6.85], [-0.016, 0.026, 6.91], [-2.539, 3.572, 6.921], [-1.242, 4.47, 6.988], [-1.366, 6.346, 8.612], [0.68, 4.244, 8.797], [-2.897, 4.525, 9.322], [-0.511, 2.541, 9.344], [1.98, 3.547, 10.604], [-0.457, 5.288, 10.406], [-1.732, 3.518, 10.699], [0.8, 1.695, 10.582], [-1.64, 6.2, 12.077], [-0.367, 2.619, 12.215], [-3.036, 4.524, 12.34], [0.665, 4.554, 12.184], [0.696, 1.871, 13.908], [-0.675, 5.377, 13.858], [-1.722, 3.456, 13.714], [2.065, 3.576, 13.586], [0.769, 4.5, 15.212], [-3.034, 4.378, 15.256], [-1.974, 6.31, 15.399], [-0.591, 2.797, 15.529]]}, "structure_relaxed_in_r2scan": {"lattice_angstrom": [[2.518, 3.561, 0.0], [-5.035, 3.561, 0.0], [-1.258, -1.78, 29.156]], "species": ["Ta", "N", "Ta", "N", "Ta", "Ta", "N", "N", "N", "N", "Ta", "Ta", "C", "C", "C", "C", "C", "C", "C", "C", "C", "C", "C", "C", "C", "C", "C", "C", "C", "C", "C", "C", "C", "C", "C", "C", "C", "C", "C", "C", "C", "C", "C", "C", "C", "C", "C", "C", "C", "C", "C", "C", "C", "C", "C", "C", "C", "C", "C", "C", "C", "C", "C", "C", "C", "C", "C", "C", "C", "C", "C", "C", "C", "C", "C", "C", "C", "C", "C", "C", "C", "C", "C", "C", "Ta", "Ta", "N", "N", "N", "N", "Ta", "Ta", "Ta", "N", "N", "Ta", "Ta", "N", "Ta", "N", "Ta", "N", "Ta", "N"], "cartesian_positions_angstrom": [[-0.835, 5.451, -12.154], [-1.885, 3.513, -12.27], [1.922, 3.586, -12.231], [0.444, 1.971, -12.126], [-3.268, 4.521, -10.705], [-0.766, 2.732, -10.47], [0.531, 4.515, -10.625], [-1.997, 6.3, -10.458], [0.517, 1.752, -9.29], [-2.019, 3.719, -9.314], [-0.634, 5.483, -8.798], [1.457, 3.658, -8.698], [-1.254, 1.79, -6.987], [0.044, 2.676, -6.925], [-2.527, 6.184, -6.916], [-2.541, 2.613, -6.849], [-1.265, 5.348, -6.817], [1.265, 1.926, -6.718], [-3.783, 4.413, -5.701], [-2.518, 3.563, -5.687], [1.257, 4.464, -5.683], [-0.014, 0.018, -5.667], [0.004, 3.582, -5.67], [-1.265, 4.427, -5.66], [-2.52, 6.229, -4.408], [-1.26, 1.789, -4.413], [1.255, 1.791, -4.399], [-0.001, 2.674, -4.408], [-2.522, 2.669, -4.407], [-1.26, 5.336, -4.398], [-2.518, 3.561, -3.147], [-1.259, 4.451, -3.147], [-2.518, 7.121, -3.147], [-3.777, 4.451, -3.147], [0.0, 3.561, -3.147], [-1.259, 0.89, -3.147], [-1.259, 5.341, -1.888], [-2.518, 2.67, -1.888], [-3.777, 5.341, -1.888], [-2.518, 6.231, -1.888], [-1.259, 1.78, -1.888], [0.0, 2.67, -1.888], [-2.518, 3.561, -0.629], [-1.259, 4.451, -0.629], [-2.518, 7.121, -0.629], [-3.777, 4.451, -0.629], [0.0, 3.561, -0.629], [1.259, 4.451, -0.629], [-1.259, 5.341, 0.629], [-2.518, 2.67, 0.629], [-3.777, 5.341, 0.629], [-2.518, 6.231, 0.629], [-1.259, 1.78, 0.629], [0.0, 2.67, 0.629], [-2.518, 3.561, 1.888], [-1.259, 4.451, 1.888], [-2.518, 7.121, 1.888], [-3.777, 4.451, 1.888], [0.0, 3.561, 1.888], [1.259, 4.451, 1.888], [-1.259, 5.341, 3.147], [-2.518, 2.67, 3.147], [-3.777, 5.341, 3.147], [-2.518, 6.231, 3.147], [-1.259, 1.78, 3.147], [0.0, 2.67, 3.147], [1.261, 4.453, 4.396], [2.521, 3.559, 4.414], [-3.771, 4.437, 4.394], [-2.516, 3.554, 4.412], [0.002, 3.564, 4.403], [-1.26, 4.445, 4.415], [-1.249, 1.802, 5.659], [-2.506, 6.207, 5.671], [-2.517, 2.65, 5.674], [-1.253, 5.329, 5.69], [-0.003, 2.673, 5.682], [1.256, 1.817, 5.69], [-3.784, 4.318, 6.716], [-1.258, 0.883, 6.819], [0.023, 3.61, 6.848], [0.006, 0.056, 6.924], [-2.566, 3.558, 6.937], [-1.263, 4.438, 6.992], [-1.404, 6.154, 8.674], [0.626, 4.247, 8.798], [-3.004, 4.42, 9.345], [-0.558, 2.546, 9.338], [1.959, 3.5, 10.582], [-0.534, 5.238, 10.506], [-1.788, 3.451, 10.764], [0.679, 1.63, 10.557], [-1.736, 6.064, 12.174], [-0.368, 2.591, 12.198], [-3.21, 4.436, 12.296], [0.663, 4.514, 12.234], [0.549, 1.79, 13.928], [-0.71, 5.302, 13.938], [-1.816, 3.422, 13.647], [1.971, 3.452, 13.676], [0.712, 4.38, 15.284], [-3.124, 4.345, 15.244], [-2.057, 6.274, 15.5], [-0.754, 2.741, 15.474]]}}], "notes_on_the_results": {"notes": ["at this strain the contact's ideal crystal is unstable, and distorts in the cell as it does in the bulk; the interface energy is rough, since a thin film needn't distort just as that bulk does, and each 0.03 eV an atom between them is worth about 0.3 J/m², or 7% of the interface energy"]}, "run_times": ["structure search with the learned potential PET-MAD (104 atoms): 850 s on 16 vCPUs (AMD EPYC).", "r²SCAN relaxation in our DFT code (104 atoms): 175 s on 16 vCPUs (AMD EPYC).", "r²SCAN single point in our DFT code (104 atoms): 130 s on 16 vCPUs (AMD EPYC).", "relaxation of the strained bulk contact with the learned potential PET-MAD (2 atoms): 10 s on 4 vCPUs (AMD EPYC).", "relaxations of a shaken bulk supercell with the learned potential PET-MAD (24 atoms): 39 s on 16 vCPUs (AMD EPYC).", "r²SCAN relaxation of a bulk supercell of the contact in our DFT code (24 atoms): 54 s on 16 vCPUs (Intel Xeon).", "r²SCAN single point of a bulk supercell of the contact in our DFT code, 2 runs (24 atoms): 28 to 47 s each on 16 vCPUs (AMD EPYC).", "r²SCAN single points of the bulk references in our DFT code (2 atoms): 4 s on 16 vCPUs (AMD EPYC)."]}